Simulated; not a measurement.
{"formula": "Ca2MgGe2O7", "space_group": "P-42_1m", "property": "effective masses", "method": {"name": "r²SCAN without spin–orbit coupling or phonons, as the bare bands' conductivity masses, averaged over each edge's carriers at 300 K", "program": "The DFT code and BoltzTraP2 26.3.1", "known_error": "We have no test on bands as narrow as its holes', whose masses depend strongly on the functional, and whose real carriers often hop as small polarons, while in our tests the electrons' masses of 12 semiconductors were 8% off HSE06's."}, "notes": ["A carrier's mass is the harmonic mean over directions.", "The distance to the next band is the least at one k-point, among the states within 0.1 eV of the edge.", "Coordinates of k are in the reciprocal axes of the conventional cell.", "The remaining notes are on the crystal's structure and ground state.", "The gap in r²SCAN is typically 20 to 30% too narrow, by our tests."], "structure": {"cell": {"a": 7.982, "c": 5.143}, "sites": [["Ca", "4e", 0.1664, 0.6664, 0.4896], ["Mg", "2a", 0, 0, 0], ["Ge", "4e", 0.3554, 0.8554, 0.0595], ["O", "2c", 0, 0.5, 0.7952], ["O", "4e", 0.3605, 0.8605, 0.7246], ["O", "8f", 0.0864, 0.1726, 0.7775]], "relaxed_in": "r²SCAN", "starting_structure": "a calculated one from the Open Quantum Materials Database"}, "values": {"electron_mass_mₑ": 0.45, "electron_masses_by_direction_mₑ": {"in the ab plane": 0.45, "along c": 0.46}, "electron_density_of_states_mass_mₑ": 0.45, "effective_density_of_conduction_states_at_300_K_per_cm3": 7.5e+18, "conduction_bottom_at": "Γ", "distance_to_the_next_conduction_band_eV": 1.84, "hole_mass_mₑ": 8.7, "hole_masses_by_direction_mₑ": {"in the ab plane": 14, "along c": 5.0}, "hole_density_of_states_mass_mₑ": 17, "effective_density_of_valence_states_at_300_K_per_cm3": 1.8e+21, "valence_top_at": "near k = (0.33, 0.3, 0.5)", "distance_to_the_next_valence_band_eV": 0.0}, "ground_state": {"method": "r²SCAN", "program": "dft", "energy_above_hull_meV_per_atom": 54, "magnetic_order": "none"}, "run_times": {"this_property": ["r²SCAN single point with band energies, 5 runs (24 atoms, 24 k-points): from 18 s (bands at 27 k-points) to 57 s (bands at 320 k-points) on 16 vCPUs (AMD EPYC), summing to 3.2 min.", "r²SCAN single point with band energies, 2 runs (24 atoms, 24 k-points): 16 s (bands at 1 k-point) and 23 s (bands at 16 k-points) on 4 vCPUs (AMD EPYC).", "BoltzTraP2, band interpolation and Boltzmann transport (24 atoms, 11 bands, 324 irreducible k-points): 9 s on 4 vCPUs (Intel Xeon).", "Together these used 54 vCPU-minutes."]}}